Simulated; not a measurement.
{"layers_of": "I", "formula": "I", "series": "Only the coverage changes.", "face": "Al₃Ta(110)", "about": "Part of a network of reactions for the thermal atomic layer deposition of Al3Ta on itself. The slab was cut from the crystal at rev-vdW-DF2's lattice (a = 3.846, c = 8.550 Å), and is 8.1 Å thick, with its lowest 57% of atoms held and Al outermost. In rev-vdW-DF2 it had the lowest surface energy of 23 endings of 9 low-index faces that aren't polar, each in its smallest cell, at chemical potentials midway between those of the film's equilibria with its two neighbouring solids. In rev-vdW-DF2's tests of this slab with Cl, CO and an adatom, a finer k-mesh than the energies' moved an energy of adsorption by up to 0.01 eV (0.7%), a wider cell (where the site was the same) by 0.01 eV (0.6%), and more held layers by 0.04 eV (2.3%), where the percentages are of those energies' mean size.", "method": "Plane-wave PAW DFT in our DFT code. rev-vdW-DF2 made the structures and vibrations, from starts that learned potentials proposed, and r²SCAN+rVV10, optB88-vdW and RPBE are single points on those structures. optB88-vdW is close kin to rev-vdW-DF2, so their agreement shows little. RPBE has no dispersion, so it binds large fragments too weakly, to the slab and to each other. A star marks what is adsorbed. Energies are electronic, with no zero-point energy unless they say so. PET-MAD ran with D3 dispersion. The slab is Al66Ta18, with its lowest 48 atoms held, in a cell of 1.40 nm² by 25 Å, with a dipole correction. Its k-mesh is 2×2 shifted for structures and 3×3 for energies, which are extrapolated from a Gaussian smearing of 0.2 eV. Each energy had a search for lower electronic states. rev-vdW-DF2's also tested for a magnet, and the other methods have spin only where it found one. Each layer is the lowest that was found with every copy whole and touching the slab, and with no atom of the slab over about 1.8 Å from its site. It has to repeat with the cell, so an order that doesn't fit is missed. Copies may not come within bonding distance, of about 1.25 single bonds, except by metal, Si or B atoms, or as bare P. Nothing here tests a layer against breaking up, or against a compound of the film.", "known_errors": ["Against 9 binding energies of H, O and small molecules on Ru, Rh and Ir, derived from measurements, the mean absolute error was 0.33 eV (29% of the mean size) in rev-vdW-DF2, 0.49 (43%) in r²SCAN+rVV10, 0.33 (29%) in optB88-vdW and 0.29 (25%) in RPBE. In rev-vdW-DF2, all of them were too strong. RPBE's error is mostly that of NH₃ and two alkanes, which it binds too weakly or not at all. In rev-vdW-DF2, 7 differences between them of over 0.2 eV (0.61 on average) were 25% off, and 100% had the right sign. So rev-vdW-DF2 missed our pass mark (0.2 eV and 25%, with differences under 50% off and 85% right in sign). Trends between faces are barely tested. No measured case had a halogen, a precursor or a large ligand, or was on Mo or a compound.", "Against the 7 densest layers seen in vacuum on Ru and Rh, the mean absolute error was 0.10 of a layer (17% of the mean size) in rev-vdW-DF2, 0.14 (23%) in r²SCAN+rVV10, 0.10 (17%) in optB88-vdW and 0.08 (14%) in RPBE. Ours end where one more molecule binds by under 30 kT, partly at assumed temperatures, and Cl's and Br's were 56% and 31% too dense in rev-vdW-DF2, though slow sticking may limit the measured ones. Against 2 measured falls of binding with coverage on Ru, the mean absolute error was 0.18 eV (41% of the mean size) in rev-vdW-DF2, 0.15 (34%) in r²SCAN+rVV10, 0.18 (40%) in optB88-vdW and 0.07 (16%) in RPBE. So rev-vdW-DF2 met our pass mark (20% in the layers, and 0.2 eV and 50% in the falls). No measured case was of a large ligand, or on Mo or a compound.", "For 42 random fragments and faces, a search twice as long from another seed differed by 0.010 eV a copy on average over 216 counts (4% of their mean change with coverage), and 0.24 at worst, where no atom of the slab had moved by over 0.8 Å. Where one had, it was 0.037 eV a copy on average over 69 counts (11% of their mean change with coverage), and 0.23 at worst.", "In 54 random cases with no spin in the narrower cells, VASP's r²SCAN+rVV10 gave the changes in a copy's mean energy with coverage within 0.011 eV of this program's on average (2.4% of their mean size), and 0.05 eV at worst."], "search": "At each count the learned potential PET-MAD began 64 to 96 relaxations, of ordered and random arrangements and of changes to the lowest. Another learned potential also ranked the lowest, with short anneals. DFT relaxed up to 4 of each count, and a lower one may exist.", "reaction": "½ I2(g) → I*", "how_to_read": "A further copy's energy is the mean for those added since the row before. Structures have z from the clean slab's highest atom. Only the last listed copy vibrates, with everything else still, and it needn't be a typical one.", "clean_face_in_rev-vdW-DF2": {"sides_Å": [[10.88, 0.0], [-2.72, 12.82]], "repeats_of_its_smallest_cell": 6, "work_function_eV": 4.01, "highest_atoms_Å": "Ta 2.72 0.00 -1.26; Ta 8.16 0.00 -1.26; Ta 5.44 4.28 -1.26; Ta 0.00 4.27 -1.26; Ta 2.72 8.55 -1.26; Ta 8.16 8.55 -1.26; Al 5.44 0.00 -1.05; Al 0.00 0.00 -1.05; Al 8.16 4.28 -1.05; Al 2.72 4.27 -1.05; Al 5.44 8.55 -1.05; Al 0.00 8.55 -1.05; Al 6.80 2.14 0.00; Al 1.36 2.14 0.00; Al -1.36 6.41 0.00; Al 4.08 6.41 0.00; Al 6.80 10.69 0.00; Al 1.36 10.69 0.00; Al 4.08 2.14 0.00; Al 9.52 2.14 0.00; Al 6.80 6.41 0.00; Al 1.36 6.41 0.00; Al 4.08 10.69 0.00; Al -1.36 10.69 0.00"}, "layers": [{"copies": 1, "per_nm²": 0.7, "in_rev-vdW-DF2": {"copies_by_their_bonds": {"I to 2 Al": 1}, "bonds_to_the_slab_Å": {"I–Al": "2.81"}, "mean_bader_charge_e": -0.72, "work_function_eV": 4.31, "largest_move_of_a_slab_atom_Å": 0.1, "the_last_copy's_wavenumbers_cm-1": "32 40 103", "structure_Å": "I 2.72 6.14 2.53"}}, {"copies": 2, "per_nm²": 1.4, "mean_of_all_copies_eV": {"rev-vdW-DF2": -1.75, "r²SCAN+rVV10": -1.83, "optB88-vdW": -1.78, "RPBE": -1.46}, "in_rev-vdW-DF2": {"copies_by_their_bonds": {"I to 2 Al": 2}, "bonds_to_the_slab_Å": {"I–Al": "2.80"}, "to_the_nearest_other_copy_Å": "5.44", "mean_bader_charge_e": -0.7, "work_function_eV": 4.53, "largest_move_of_a_slab_atom_Å": 0.09, "the_last_copy's_wavenumbers_cm-1": "32 41 105", "structure_Å": "I 0.00 10.43 2.52; I 5.44 10.44 2.52"}}, {"copies": 4, "per_nm²": 2.9, "mean_of_all_copies_eV": {"rev-vdW-DF2": -1.7, "r²SCAN+rVV10": -1.79, "optB88-vdW": -1.74, "RPBE": -1.38}, "in_rev-vdW-DF2": {"copies_by_their_bonds": {"I to 2 Al": 4}, "bonds_to_the_slab_Å": {"I–Al": "2.78 to 2.79"}, "to_the_nearest_other_copy_Å": "4.16", "mean_bader_charge_e": -0.69, "work_function_eV": 4.75, "largest_move_of_a_slab_atom_Å": 0.09, "the_last_copy's_wavenumbers_cm-1": "41 44 106", "structure_Å": "I 0.00 6.47 2.50; I 5.44 10.63 2.50; I 5.44 6.47 2.50; I 0.00 10.63 2.50"}}, {"copies": 6, "per_nm²": 4.3, "mean_of_all_copies_eV": {"rev-vdW-DF2": -1.66, "r²SCAN+rVV10": -1.73, "optB88-vdW": -1.7, "RPBE": -1.32}, "in_rev-vdW-DF2": {"copies_by_their_bonds": {"I to 2 Al": 6}, "bonds_to_the_slab_Å": {"I–Al": "2.78 to 2.79"}, "to_the_nearest_other_copy_Å": "5.07", "mean_bader_charge_e": -0.68, "work_function_eV": 5.0, "largest_move_of_a_slab_atom_Å": 0.09, "the_last_copy's_wavenumbers_cm-1": "30 44 106", "structure_Å": "I 2.72 6.19 2.50; I 8.16 6.18 2.50; I 5.44 1.91 2.50; I 0.00 10.46 2.50; I 0.00 1.91 2.50; I 5.44 10.46 2.50"}}, {"copies": 7, "per_nm²": 5.0, "mean_of_all_copies_eV": {"rev-vdW-DF2": -1.56, "r²SCAN+rVV10": -1.64, "optB88-vdW": -1.59, "RPBE": -1.17}, "in_rev-vdW-DF2": {"copies_by_their_bonds": {"I to 2 Al": 4, "I to 1 Al": 2, "I to 2 Al and 1 Ta": 1}, "bonds_to_the_slab_Å": {"I–Al": "2.61 to 2.81", "I–Ta": "3.13"}, "to_the_nearest_other_copy_Å": "3.81 to 4.86", "mean_bader_charge_e": -0.67, "work_function_eV": 5.07, "largest_move_of_a_slab_atom_Å": 0.19, "the_last_copy_is_bonded": "I to 2 Al and 1 Ta", "the_last_copy's_wavenumbers_cm-1": "61 87 121"}}, {"copies": 8, "per_nm²": 5.7, "mean_of_all_copies_eV": {"r²SCAN+rVV10": -1.57, "optB88-vdW": -1.51, "RPBE": -1.05}, "in_rev-vdW-DF2": {"copies_by_their_bonds": {"I to 2 Al": 4, "I to 2 Al and 1 Ta": 2, "I to 1 Al": 2}, "bonds_to_the_slab_Å": {"I–Al": "2.59 to 2.98", "I–Ta": "3.21 to 3.22"}, "to_the_nearest_other_copy_Å": "3.82 to 4.18", "mean_bader_charge_e": -0.65, "work_function_eV": 5.06, "largest_move_of_a_slab_atom_Å": 0.24, "the_last_copy_is_bonded": "I to 2 Al", "the_last_copy's_wavenumbers_cm-1": "52 75 108", "structure_Å": "I 7.88 9.35 1.91; I 5.38 1.99 2.48; I 0.03 1.90 2.51; I 4.05 10.76 2.82; I 0.11 11.88 1.88; I 4.17 6.35 2.79; I 0.41 7.26 2.43; I 7.93 5.45 2.37"}}, {"copies": 9, "per_nm²": 6.5, "mean_of_all_copies_eV": {"r²SCAN+rVV10": -1.51, "optB88-vdW": -1.45, "RPBE": -0.97}, "in_rev-vdW-DF2": {"copies_by_their_bonds": {"I to 2 Al": 4, "I to 1 Al": 3, "I to 2 Al and 1 Ta": 2}, "bonds_to_the_slab_Å": {"I–Al": "2.59 to 3.01", "I–Ta": "3.19"}, "to_the_nearest_other_copy_Å": "3.78 to 4.05", "mean_bader_charge_e": -0.64, "work_function_eV": 5.19, "largest_move_of_a_slab_atom_Å": 0.27, "the_last_copy_is_bonded": "I to 2 Al", "the_last_copy's_wavenumbers_cm-1": "52 71 112", "structure_Å": "I 8.00 9.38 1.90; I 5.99 1.82 2.52; I 9.94 1.22 2.59; I 2.45 3.13 2.39; I 4.08 10.69 2.80; I 0.16 11.99 1.90; I 4.90 6.73 2.52; I 0.95 7.33 2.59; I 8.45 5.42 2.39"}}, {"copies": 10, "per_nm²": 7.2, "mean_of_all_copies_eV": {"rev-vdW-DF2": -1.33, "r²SCAN+rVV10": -1.4, "optB88-vdW": -1.34, "RPBE": -0.83}, "in_rev-vdW-DF2": {"copies_by_their_bonds": {"I to 2 Al": 4, "I to 1 Al": 3, "I to 2 Al and 1 Ta": 3}, "bonds_to_the_slab_Å": {"I–Al": "2.61 to 2.94", "I–Ta": "3.12 to 3.17"}, "to_the_nearest_other_copy_Å": "3.62 to 3.81", "mean_bader_charge_e": -0.62, "work_function_eV": 5.1, "largest_move_of_a_slab_atom_Å": 0.28, "the_last_copy_is_bonded": "I to 1 Al", "the_last_copy's_wavenumbers_cm-1": "34 63 114"}}, {"copies": 11, "per_nm²": 7.9, "mean_of_all_copies_eV": {"rev-vdW-DF2": -1.19, "r²SCAN+rVV10": -1.26, "optB88-vdW": -1.2, "RPBE": -0.67}, "in_rev-vdW-DF2": {"copies_by_their_bonds": {"I to 1 Al": 5, "I to 2 Al and 1 Ta": 4, "I to 2 Al": 2}, "bonds_to_the_slab_Å": {"I–Al": "2.63 to 2.87", "I–Ta": "3.10 to 3.11"}, "to_the_nearest_other_copy_Å": "3.48 to 3.76", "mean_bader_charge_e": -0.61, "work_function_eV": 5.09, "largest_move_of_a_slab_atom_Å": 0.27, "the_last_copy_is_bonded": "I to 2 Al and 1 Ta", "the_last_copy's_wavenumbers_cm-1": "80 102 141", "structure_Å": "I 7.27 6.05 2.77; I 1.36 10.68 2.85; I 4.33 12.69 1.71; I 9.05 2.50 2.77; I 3.45 6.30 2.75; I 9.27 8.69 1.71; I 1.99 2.25 2.75; I 8.19 11.98 2.29; I 5.37 3.32 1.73; I 5.41 9.40 2.29; I 0.07 5.23 1.73"}}], "denser_layers": "With 12 copies DFT's relaxations left no such layer: two copies came within bonding distance (1 start). So the last row is where the search ended, and a real layer may saturate before or after it.", "lower_structures": ["In rev-vdW-DF2, with 10 in the cell, a start in which one of the slab's atoms left its site ended 0.83 eV a cell lower, so that layer is at best metastable.", "In rev-vdW-DF2, with 11 in the cell, a start in which one of the slab's atoms left its site ended 0.86 eV a cell lower, so that layer is at best metastable."], "run_times": ["a search for a fragment's layers with the learned potential PET-MAD (102 atoms): 1,970 s on 16 vCPUs (AMD EPYC).", "anneals by molecular dynamics, and relaxations with a learned potential, and not DFT, 10 runs (85 to 96 atoms): 87 to 148 s each on one shared H100.", "relaxations with a learned potential, and not DFT, 10 runs (85 to 96 atoms): 1 to 3 s each on one shared H100.", "rev-vdW-DF2 relaxation of a slab in our DFT code, 35 runs (84 to 96 atoms): 35 to 278 s each on 16 vCPUs (AMD EPYC).", "rev-vdW-DF2 single point on a slab in our DFT code, with a search for lower electronic states, 11 runs (84 to 95 atoms): 18 to 380 s each on 16 vCPUs (AMD EPYC).", "r²SCAN+rVV10 single point on a slab in our DFT code, with a search for lower electronic states, 10 runs (84 to 95 atoms): 126 to 277 s each on 16 vCPUs (AMD EPYC, Intel Xeon).", "optB88-vdW single point on a slab in our DFT code, with a search for lower electronic states, 10 runs (84 to 95 atoms): 29 to 95 s each on 16 vCPUs (AMD EPYC).", "RPBE single point on a slab in our DFT code, with a search for lower electronic states, 10 runs (84 to 95 atoms): 28 to 81 s each on 16 vCPUs (AMD EPYC, Intel Xeon).", "rev-vdW-DF2 force constants of an adsorbate by finite differences in our DFT code, 9 runs (85 to 95 atoms): 129 to 175 s each on 16 vCPUs (AMD EPYC)."]}